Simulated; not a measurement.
{"material": "A free film of tetragonal (P4₂/nmc) HfO2 with (110) faces, 6 layers of cations thick, at its crystal's own lattice, with 2 × (H2O taken up) on each face of the cell", "series": ["A free film of tetragonal (P4₂/nmc) HfO2 with (110) faces, 6 layers of cations thick, at its crystal's own lattice, with both faces ended alike. What changes is the ending.", "A free film of HfO2 with faces that come from the fluorite cube's {100}, 6 layers of cations thick, at its crystal's own lattice, with 2 × (H2O taken up) on each face of the cell. What changes is the phase and its face.", "A free film of tetragonal (P4₂/nmc) HfO2 with (110) faces, 6 layers of cations thick, at its crystal's own lattice, with n × (H2O taken up) on each face of the cell. What changes is the number n.", "A free film of a compound in the phase tetragonal (P4₂/nmc) with (110) faces, 6 layers of cations thick, at its crystal's own lattice, with 2 × (H2O taken up) on each face of the cell. What changes is the compound.", "A free film of tetragonal (P4₂/nmc) HfO2 with (110) faces, at its crystal's own lattice, with 2 × (H2O taken up) on each face of the cell. What changes is the thickness."], "method": "Plane-wave PAW DFT in VASP 6.6.1, with static nuclei and a 600 eV cutoff, on a neutral periodic film of Hf12O28H8 with 14 Å of vacuum and a dipole correction. It was cut from the crystal's r²SCAN+rVV10 structure (indexed on a cell of 3.565, 3.565 and 5.157 Å at 90.0°, 90.0° and 90.0°), with a face of 5.042 × 5.157 Å at 90.0°. Energies are on a 2×2 k-mesh that is shifted off Γ. Levels are on a 2×2 one with Γ, which can miss a band's edge, and so are HSE06's energies, as differences from r²SCAN+rVV10's. One-shot HSE06 is HSE06's energy and levels on r²SCAN+rVV10's orbitals, without self-consistency. There is no vibrational energy, substrate or electrode. The learned potential PET-MAD, with an electrostatic term of ours, relaxed 543 arrangements of a face on 1 cut of the crystal, with the inside held, and then 39 whole films. With its steps, r²SCAN+rVV10 relaxed 2 structures, and this is the lowest that keeps the phase. The others ended -0.34 eV from it. No larger cell was searched, and no other phase unless the film fell into it. Every atom was free, with no symmetry. The other functionals' values are single points on that structure and on its crystal's. By our own marks, a film keeps its phase if at most a twentieth of its middle layers' bonds break, as few are new, and as vectors they lie within 0.3 Å of the crystal's on average, and keep 40% of the differences between their lengths. A bond that moves by over 1.2 Å counts as broken.", "known_errors": ["r²SCAN+rVV10's adsorption energies of water, with no vibrations, against 10 heats measured on oxides' powders: 39% off on average (our mark is 25%), and 10 are too large in size; the changes between them are 59% off (mark 50%), and 26 of 33 go the right way. This missed our marks.", "r²SCAN+rVV10's adsorption energies of water and ammonia, with no vibrations, against 6 from thermal desorption off single faces of TiO2 and MgO: 24% off on average (our mark is 25%), and 5 are too large in size; the changes between them are 40% off (mark 50%), and 6 of 6 go the right way. This met our marks.", "r²SCAN+rVV10's surface energies with water, against 7 measured on powders: 62% off on average (our mark is 25%), and 0 are too large in size; the changes between them are 92% off (mark 50%), and 13 of 17 go the right way. This missed our marks.", "The crystals' ionisation energies in HSE06, one-shot or self-consistent, against 9 from photoemission on oxides and GaN: 7% off on average (our mark is 10%), and 3 are too large in size; the changes between them are 71% off (mark 50%), and 24 of 27 go the right way. This missed our marks.", "A search with twice the effort, from another seed, found a lower form, by over 0.02 J/m², in 3 of 34 films with an ending or moved ions that keep their phase. The largest gain was 0.09 J/m², or 8% of their mean surface energy.", "The records give the forms so found, but a film with no such start may have missed as much.", "With hydrogen on the faces, the levels depend on which of several nearly tied arrangements is lowest. In 33 of our first 94 watered films with several forms, those within 0.1 eV of each other differed by over 0.5 eV in the vacuum's step, and by up to 1.9 eV, or 30% of an ionisation energy.", "In PBEsol, Quantum ESPRESSO's energies for each area differ from VASP's by 1.1% on average, in 82 of our bare films.", "On average over the 348 of our bare HfO2 films that had both, one-shot HSE06 differs from self-consistent HSE06 by 0.3% in the energy for each area, +0.05 eV (+0.6%) in the ionisation energy and +0.13 eV (+2.5%) in the gap.", "Another code, our DFT code, with its own PAW files, puts the polar, antipolar and tetragonal crystals' r²SCAN+rVV10 energies over the monoclinic's within 2.1 meV per cation of VASP's, and within 3.5%."], "doubts": ["Some of these results are doubtful; see the notes after them."], "thickness_at_the_crystal's_density_nm": 1.51, "r²SCAN+rVV10_phase": "Of the 48 bonds that its middle has as cut, it has broken 0, and it has made 0 new. As vectors they lie 0.02 Å from the crystal's, and have 99% of the differences between their lengths. The coordination there is 6.9. So it keeps its phase. It is only metastable, as another film that was found lies 0.34 eV a cell (28 meV per cation) lower in r²SCAN+rVV10, at the same lattice. Of the 48 bonds that that one's middle has as cut, it has broken 4, and it has made 0 new. As vectors they lie 0.46 Å from the crystal's, and have 87% of the differences between their lengths. The coordination there is 6.8. So it has left its phase, as it was cut. Of the compound's crystals that we calculated, each turned and strained to fit, the nearest to its middle is polar orthorhombic (Pca2₁), with the atoms a root-mean-square 0.01 Å off, and the next is antipolar orthorhombic (Pbca), at 0.08 Å.", "energies": {"about": "The film's energy over that of its crystal and the gases, for the area of its two faces, so it's their mean. The cell takes up 4 H2O, as free molecules at 0 K.", "surface_energy_J_per_m2": {"r²SCAN+rVV10": -0.247, "r²SCAN": -0.283, "PBEsol": -0.329, "LDA": -0.677, "one-shot HSE06": -0.136, "HSE06": -0.139}, "the_compound's_usual_phase": "monoclinic (P2₁/c)", "the_film's_energy_over_that_phase's_crystal_and_the_gases_meV_per_cation": {"r²SCAN+rVV10": 61.0, "r²SCAN": 70.9, "PBEsol": 45.9, "LDA": -68.5, "one-shot HSE06": 118.8, "HSE06": 117.1}, "its_own_crystal's_part_of_that_meV_per_cation": {"r²SCAN+rVV10": 127.8, "r²SCAN": 147.5, "PBEsol": 134.8, "LDA": 114.6, "one-shot HSE06": 155.5, "HSE06": 154.7}, "coverage": "7.69 × (H2O taken up) per nm²", "energy_of_the_change_from_the_bare_film_eV": {"for": "each (H2O taken up)", "r²SCAN+rVV10": -2.055, "r²SCAN": -1.853, "PBEsol": -1.828, "LDA": -2.378, "one-shot HSE06": -1.624, "HSE06": -1.624, "methods_agree_on_the_sign": "yes"}}, "r²SCAN+rVV10_stress": {"about": "The film's stress beyond its crystal's, as the mean of its two faces. It's positive where a face would shrink, and x is along the cell's first axis.", "surface_stress_N_per_m": {"xx": -1.01, "yy": 0.17, "xy": 0.01}}, "levels_eV": {"the_top's_vacuum_over_the_bottom's": {"r²SCAN+rVV10": 0.0, "r²SCAN": 0.0, "PBEsol": 0.0, "LDA": 0.0, "HSE06": 0.0}, "about_the_edges": "Against the vacuum beside each face. The film's own edges are its last filled and first empty levels, wherever in the film they lie. The crystal's edges are those of the bulk, placed by the mean potential at the middle layers' cations, so they leave out surface states and confinement.", "the_film's_own_edges": {"r²SCAN+rVV10": {"top": {"ionisation_energy": 5.89, "electron_affinity": 0.7}, "bottom": {"ionisation_energy": 5.89, "electron_affinity": 0.71}, "gap": 5.18}, "one-shot HSE06": {"top": {"ionisation_energy": 6.65, "electron_affinity": 0.62}, "bottom": {"ionisation_energy": 6.65, "electron_affinity": 0.62}, "gap": 6.03}, "HSE06": {"top": {"ionisation_energy": 6.62, "electron_affinity": 0.7}, "bottom": {"ionisation_energy": 6.62, "electron_affinity": 0.7}, "gap": 5.92}}, "the_crystal's_edges": {"r²SCAN+rVV10": {"top": {"ionisation_energy": 5.95, "electron_affinity": 0.78}, "bottom": {"ionisation_energy": 5.95, "electron_affinity": 0.78}, "gap": 5.17}, "one-shot HSE06": {"top": {"ionisation_energy": 6.66, "electron_affinity": 0.32}, "bottom": {"ionisation_energy": 6.66, "electron_affinity": 0.32}, "gap": 6.34}, "HSE06": {"top": {"ionisation_energy": 6.65, "electron_affinity": 0.41}, "bottom": {"ionisation_energy": 6.65, "electron_affinity": 0.41}, "gap": 6.24}}, "change_in_the_crystal's_ionisation_energy_from_the_bare_film_as_the_faces'_mean": {"r²SCAN+rVV10": -2.35, "one-shot HSE06": -2.35, "HSE06": -2.39, "methods_agree_on_the_sign": "yes"}}, "r²SCAN+rVV10_structure": {"about": "Coordinations are Hoppe's effective ones, with their weighted bond lengths. An anion's charge is Bader's, with its hydrogens'. A face's anions are those down to 1.2 Å under its outer layer of cations.", "space_group_within_0.05_A": "Pcc2", "its_cut_leaves_two_like_faces": true, "the_crystal": {"coordination": 6.8, "bond_A": 2.143, "bader_charge_e": 2.67, "anions": ["8 O on 4 cations at 2.21 Å, -1.33 e"]}, "layers_of_cations_from_the_top": {"coordination": [7.7, 6.3, 6.9, 6.9, 6.3, 7.7], "bond_A": [2.183, 2.122, 2.148, 2.148, 2.122, 2.183], "bader_charge_e": [2.7, 2.66, 2.67, 2.67, 2.66, 2.7]}, "spacings_between_them_A": [2.52, 2.514, 2.523, 2.514, 2.52], "their_changes_from_the_crystal's_percent": [0.0, -0.3, 0.1, -0.3, 0.0], "each_face's_anions_and_any_foreign_ones_inside": {"top": ["4 OH on 2 cations at 2.20 Å, -0.68 e"], "bottom": ["4 OH on 2 cations at 2.20 Å, -0.68 e"]}, "cell_A": [[5.042, 0.0, 0.0], [0.0, 5.157, 0.0], [0.0, 0.0, 30.7]], "fractional_positions": {"H": "0.2402 0.7352 0.7720; 0.2607 0.2352 0.7720; 0.5525 0.9629 0.7482; 0.9485 0.4629 0.7482; 0.9482 0.9630 0.2518; 0.5522 0.4630 0.2518; 0.2604 0.7352 0.2280; 0.2398 0.2352 0.2280", "O": "0.1861 0.6685 0.7442; 0.3148 0.1685 0.7441; 0.6839 0.8270 0.7412; 0.8171 0.3269 0.7412; 0.2676 0.7937 0.6659; 0.2336 0.2937 0.6659; 0.7691 0.7026 0.6640; 0.7321 0.2026 0.6640; 0.2473 0.6980 0.5822; 0.2533 0.1980 0.5822; 0.7458 0.7939 0.5816; 0.7549 0.2939 0.5815; 0.7503 0.6980 0.5000; 0.2503 0.7956 0.5000; 0.2503 0.2956 0.5000; 0.7503 0.1980 0.5000; 0.7547 0.7939 0.4185; 0.7456 0.2939 0.4184; 0.2531 0.6980 0.4178; 0.2472 0.1980 0.4178; 0.7318 0.7026 0.3360; 0.7687 0.2026 0.3360; 0.2332 0.7937 0.3341; 0.2673 0.2937 0.3341; 0.8168 0.8270 0.2588; 0.6836 0.3270 0.2588; 0.1858 0.1685 0.2558; 0.3145 0.6685 0.2558", "Hf": "0.5078 0.5011 0.7051; 0.9931 0.0010 0.7051; 0.4987 0.9933 0.6230; 0.0020 0.4931 0.6230; 0.9994 0.9967 0.5411; 0.5010 0.4967 0.5411; 0.9993 0.4967 0.4589; 0.5009 0.9968 0.4589; 0.4985 0.4932 0.3770; 0.0017 0.9931 0.3770; 0.9928 0.5011 0.2949; 0.5075 0.0011 0.2949"}}, "notes_on_the_results": {"doubts": ["Any faces with which it leaves its phase are passed over, so its faces needn't be those that it has at other thicknesses.", "No barrier towards the lower film was calculated, so this one may only rest on a shoulder on the way there.", "The bare film keeps this phase only while its symmetry is held, and the ending's energy counts from that held film."]}, "run_times": ["a crystal's r²SCAN+rVV10 relaxation in VASP, with steps from PET-MAD, 6 runs (12 atoms): 264 to 519 s each on 8 vCPUs (AMD EPYC).", "a search of the faces with the learned potential PET-MAD, 5 runs (36 to 48 atoms): 217 to 581 s each on 16 vCPUs (AMD EPYC, Intel Xeon).", "a film's r²SCAN+rVV10 relaxation in VASP, with steps from PET-MAD, 16 runs (36 to 48 atoms): 452 to 2,230 s each on 16 vCPUs (AMD EPYC, Intel Xeon).", "relaxations with the learned potential PET-MAD, 4 runs (36 to 48 atoms): 55 to 121 s each on 8 vCPUs (AMD EPYC, Intel Xeon).", "a film's single points in VASP, in r²SCAN+rVV10, r²SCAN, PBEsol and the LDA, with Bader's charges by critic2, 2 runs (36 to 48 atoms): 549 to 611 s each on 16 vCPUs (AMD EPYC).", "a film's one-shot HSE06 single point in VASP, after one in r²SCAN+rVV10, 2 runs (36 to 48 atoms): 351 to 473 s each on 16 vCPUs (AMD EPYC, Intel Xeon).", "a film's HSE06 single point in VASP, after one in r²SCAN+rVV10, 2 runs (36 to 48 atoms): 1,329 to 1,949 s each on 32 vCPUs (AMD EPYC).", "a crystal's single points in VASP, in r²SCAN+rVV10, r²SCAN, PBEsol and the LDA, with Bader's charges by critic2, 2 runs (12 atoms): 212 to 288 s each on 8 vCPUs (AMD EPYC).", "a crystal's one-shot HSE06 single point in VASP, after one in r²SCAN+rVV10, 3 runs (12 atoms): 132 to 157 s each on 8 vCPUs (AMD EPYC).", "a crystal's HSE06 single point in VASP, after one in r²SCAN+rVV10 (12 atoms): 391 s on 16 vCPUs (Intel Xeon).", "a crystal's HSE06 single point in VASP, after one in r²SCAN+rVV10, 2 runs (12 atoms): 583 to 947 s each on 32 vCPUs (AMD EPYC).", "a crystal's r²SCAN+rVV10 relaxation in VASP, with steps from PET-MAD, 3 runs (12 to 24 atoms): 415 to 482 s each on 16 vCPUs (AMD EPYC).", "a crystal's single points in VASP, in r²SCAN+rVV10, r²SCAN, PBEsol and the LDA, with Bader's charges by critic2 (12 atoms): 176 s on 16 vCPUs (AMD EPYC).", "a molecule's r²SCAN+rVV10 relaxation in VASP, and its single points in the other functionals (3 atoms): 457 s on 16 vCPUs (AMD EPYC)."]}